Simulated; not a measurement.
{"material": "amorphous Y₂O₃", "defect": "Hf in place of Y", "method": "These results are calculated by density functional theory, in the hybrid HSE06 unless a key names another functional. The film is modelled by 6 periodic cells, with no surface, which were chosen from 12 for a low energy and a wide gap. First the learned potential PET-MAD-S 1.6 quenched them from the melt at about 600 K/ps, with springs to keep hot anions from pairing. r²SCAN then aged each by keeping whichever of over 100 local disturbances lowered it, and r²SCAN+rVV10 relaxed it to zero stress. Plain r²SCAN then relaxed its atoms once more. Each site is a random Y atom of a cell. The film only relaxes about the defect, and isn't melted or annealed with it, so an impurity that was there during growth may be bonded otherwise. Our plane-wave PAW DFT code relaxed each charge at fixed volume and spin, first in r²SCAN (500 eV) from distorted starts and from the neighbouring charges' structures, and then in HSE06 (450 eV) from the best of those, at the k-point (¼, ¼, ¼), with Γ too for the band edges. Spin–orbit coupling and zero-point motion are left out. Charged cells have Kumagai and Oba's correction, and vertical levels that of Gake et al., both in our own code, with the film's dielectric constants from perturbation theory in r²SCAN, at Γ in one to three of its cells.", "known_error": "In our tests, mostly on vacancies, H and main-group guests in oxides and nitrides, a site's thermodynamic level in HSE06 moved by 0.05 eV in VASP at the same structures (root mean square), by 0.2 in a cell four times as large, and by 0.2 with 60% more starts, which moved a mean of six sites by 0.1. Most hardly moved, and a few by 1 eV or more. Those starts moved HSE06's vertical levels by 0.4 eV, and formation energies in both HSE06 and r²SCAN by 0.2, apart from two sites in Si₃N₄. Where we compared them, HSE06's gaps of such cells lay from about 1.5 eV under measured ones (SiO₂ and AlN) to about 1 over (Nb₂O₅), so whether a level near an edge is in a real film's gap isn't settled.", "check_against_measurements": "In HSE06, eleven vertical levels in amorphous oxides were 0.9 eV from measured absorption, photoemission and detrapping energies (root mean square), which misses our bar of 0.6, though an absorption also has the attraction that these leave out. The error in a change was 1.2 eV, against 2.1 for predicting none. HSE06's thermodynamic levels in two silicate glasses failed against redox potentials in melts: under 80% of pairs were in order, and changes were worse than predicting none. A melt compensates each charge and these cells don't, and the errors follow the defect's charge, by about 1 eV for each unit.", "definitions": "A level is the Fermi level at which two relaxed charges are equal in energy, whatever barrier lies between them. A vertical level keeps the atoms of its first charge, and has no attraction between electron and hole. Each method's edges are its own highest filled and lowest empty levels of the same cell with nothing added. They can be tail states, and they and the film's own traps can lie on the miscoordinated atoms that a fast quench leaves. U is the level at which a charge gains an electron less that at which it loses one. It is given only at sites where every carrier is on or beside the defect, and the spin on the Hf changes in both steps with no bond between anions made or broken, so its mean needn't be the difference of the mean levels. A carrier counts as spread if under about half of it lies in a sphere of 15 atoms' volume. So small a cell can't hold a shallow, hydrogen-like state. A state with no unpaired electron is spin-restricted. Each method has its own state of each charge, which is the lowest that it found, except that one with a spread carrier has to be 0.7 eV lower to count, and one with a carrier trapped elsewhere 0.5 eV. Charges that weren't tried can be lower, as the film itself can trap further carriers. A bond is any contact within 0.45 Å of the covalent radii's sum that no third atom bridges at over 80°. Formation energies have the Fermi level at the method's own valence edge, and exchange atoms with hcp Hf and hcp Y. They leave out what the glass itself gained, where undoing the defect shows a gain. If the Hf held all the change, its formal valence would be the charge plus 3. An atom's spin or share is that in its Voronoi cell.", "charges_tried": ["+1", "0", "−1"], "site": "2 of 6", "place_angstrom": [7.76, 6.56, 2.3], "bonds_of_the_Y_that_was_there_in_r2scan": "O at 2.19, O at 2.28, O at 2.29, O at 2.29, O at 2.33, O at 2.52 Å", "the_host_cells_atoms_by_number_of_bonds_in_r2scan": {"O": {"3": 4, "4": 47, "5": 11, "6": 1}, "Y": {"5": 3, "6": 27, "7": 12}}, "structure_before_relaxing_made_from_the_r2scan_host": {"lattice_angstrom": [[11.455, 0.092, 0.089], [0.092, 11.572, -0.126], [0.09, -0.124, 11.455]], "positions_angstrom": {"O1": [4.15, 7.59, 1.45], "O2": [3.32, 0.15, 6.39], "O3": [8.5, 4.75, 6.51], "O4": [3.83, 10.41, 1.2], "O5": [8.92, -0.12, 9.25], "O6": [6.04, 8.79, 7.03], "O7": [9.26, 0.54, 0.74], "O8": [3.21, 8.21, 4.24], "O9": [7.37, 13.41, 3.68], "O10": [1.26, 9.61, 11.35], "O11": [6.5, 11.57, 6.21], "O12": [5.16, 11.05, 3.72], "O13": [8.3, 5.73, 9.24], "O14": [3.01, 2.7, 5.67], "O15": [9.29, 10.28, 6.3], "O16": [1.17, 6.9, 1.52], "O17": [6.45, 7.54, 3.89], "O18": [9.6, 9.3, 11.13], "O19": [0.4, 8.62, 5.49], "O20": [8.01, 2.88, 9.54], "O21": [9.29, 7.41, 6.0], "O22": [3.98, 9.68, 9.86], "O23": [5.86, 2.96, 6.08], "O24": [5.26, 3.22, 8.71], "O25": [3.63, 4.9, 2.21], "O26": [6.92, 2.19, 1.05], "O27": [11.32, 3.53, 6.54], "O28": [2.97, 9.13, 7.36], "O29": [8.6, 8.38, 8.49], "O30": [8.04, 9.95, 3.77], "O31": [5.69, 5.8, 7.68], "O32": [11.65, 6.33, 7.05], "O33": [6.07, 7.44, 9.97], "O34": [3.59, 5.32, 4.93], "O35": [9.76, 6.69, 3.42], "O36": [2.46, 3.6, 8.33], "O37": [0.7, 0.8, 0.2], "O38": [7.3, 8.3, 1.05], "O39": [4.67, 4.47, 11.12], "O40": [4.44, 2.32, 3.11], "O41": [-0.59, 4.27, 9.55], "O42": [10.25, 3.59, 0.99], "O43": [6.17, 0.18, 9.04], "O44": [7.22, 5.12, 11.94], "O45": [0.8, 5.19, 4.1], "O46": [1.7, 10.59, 3.31], "O47": [2.89, 6.92, 9.91], "O48": [2.9, 0.8, 9.14], "O49": [0.15, 7.43, 9.55], "O50": [6.61, 10.89, 0.46], "O51": [6.46, 4.93, 3.2], "O52": [9.55, 3.8, 3.85], "O53": [9.9, 0.8, 3.59], "O54": [0.5, 0.48, 5.97], "O55": [8.9, 1.73, 6.65], "O56": [0.16, 10.06, 8.44], "O57": [1.88, 4.11, 11.0], "O58": [9.65, 6.49, 0.62], "O59": [10.59, 9.57, 2.28], "O60": [4.03, 1.57, 0.29], "O61": [0.95, 2.18, 3.07], "O62": [2.92, 6.2, 7.37], "O63": [-0.2, 1.56, 8.88], "Y64": [9.75, 3.48, 7.99], "Y65": [6.03, 9.42, 4.78], "Y66": [4.6, 6.49, 3.45], "Y67": [7.4, 3.78, 4.8], "Y68": [0.33, 2.67, 10.79], "Y69": [6.23, 4.97, 9.73], "Y70": [1.9, -1.37, 5.56], "Y71": [1.86, 8.81, 9.34], "Y72": [5.47, 3.79, 1.54], "Y73": [1.27, 5.49, 8.82], "Y74": [7.63, 10.21, 7.83], "Y75": [5.14, 0.53, 1.92], "Y76": [10.67, 8.26, 7.6], "Y77": [8.28, 7.58, 10.51], "Y78": [7.5, 0.82, 10.76], "Y79": [4.35, 10.89, 8.0], "Y80": [6.79, 1.95, 7.79], "Y81": [10.51, 11.75, 7.42], "Y82": [4.1, 4.32, 6.89], "Y83": [-0.35, 5.28, 2.22], "Y84": [9.95, 8.81, 4.38], "Y85": [8.99, 4.65, -0.48], "Y86": [1.83, 1.78, 7.3], "Y87": [1.93, 6.74, 5.53], "Y88": [11.24, 8.05, 11.92], "Y89": [11.06, 2.31, 4.8], "Y90": [4.47, 7.55, 8.27], "Y91": [2.95, 5.94, 0.39], "Y92": [11.67, 0.2, 2.39], "Y93": [2.51, 8.91, 2.22], "Y94": [10.78, 11.05, 10.46], "Y95": [3.64, 2.83, 10.08], "Y96": [8.29, 11.86, 4.87], "Y97": [7.64, 6.74, 7.28], "Y98": [2.63, 3.6, 3.69], "Y99": [5.28, 8.99, 0.15], "Y100": [8.83, 2.24, 2.2], "Y101": [10.34, 5.51, 5.44], "Y102": [4.73, 1.3, 5.06], "Y103": [2.81, -0.21, 11.18], "Y104": [8.48, 10.14, 1.53], "Hf105": [7.76, 6.56, 2.3]}}, "gap_in_hse06_ev": 5.22, "gap_in_r2scan_ev": 4.22, "levels": [{"charges": "+1/0", "above_valence_edge_in_hse06_ev": 4.53, "below_conduction_edge_in_hse06_ev": 0.69, "above_valence_edge_in_r2scan_ev": 3.74}, {"charges": "0/−1", "above_valence_edge_in_hse06_ev": 4.76, "below_conduction_edge_in_hse06_ev": 0.46, "above_valence_edge_in_r2scan_ev": 4.08}], "vertical_levels": [{"from_charge": "0", "to_charge": "+1", "above_valence_edge_in_hse06_ev": 3.29, "below_conduction_edge_in_hse06_ev": 1.93}], "u_by_charge_in_hse06_ev": {"0": 0.23}, "gained_by_the_glass_itself_in_r2scan_ev": 0.02, "states_in_hse06": [{"charge": "+1", "unpaired_electrons": 0, "lowest_of_the_charges_tried_at_fermi_levels": "below 4.53 eV", "formation_energy_in_r2scan_ev": -2.05, "correction_included_in_hse06_ev": 0.18, "bonds_of_the_added_Hf": "O at 2.05, O at 2.08, O at 2.10, O at 2.10, O at 2.13, O at 2.42 Å", "unpaired_electrons_tried_in_either_method": [0], "starts": {"HSE06": 1, "r²SCAN": 8}, "largest_force_ev_per_angstrom": 0.026, "relaxed_positions_of_atoms_that_moved_over_0.15_angstrom": {"O13": [8.17, 5.67, 9.3], "O17": [6.44, 7.59, 3.63], "O20": [8.11, 2.75, 9.45], "O26": [7.32, 2.68, 0.75], "O35": [9.42, 6.66, 3.35], "O44": [7.14, 5.43, 11.98], "O51": [6.59, 5.02, 3.12], "Y69": [6.07, 5.16, 9.74], "Y75": [4.99, 0.42, 1.98], "Y83": [-0.51, 5.28, 2.22], "Y85": [8.77, 4.47, -0.42]}}, {"charge": "0", "unpaired_electrons": 1, "carriers": "on or beside the defect", "lowest_of_the_charges_tried_at_fermi_levels": "above 4.53 eV and below 4.76 eV", "formation_energy_in_r2scan_ev": 1.69, "bonds_of_the_added_Hf": "O at 2.09, O at 2.10, O at 2.12, O at 2.15, O at 2.19, O at 2.44 Å", "atoms_with_most_spin": [{"atom": "Hf105", "spin": 0.26}, {"atom": "Y83", "spin": 0.14, "from_the_added_atom_angstrom": 3.3, "bonds": "O at 2.23, O at 2.28, O at 2.29, O at 2.43, O at 2.49, O at 2.55 Å"}], "unpaired_electrons_tried_in_either_method": [1], "starts": {"HSE06": 1, "r²SCAN": 11}, "largest_force_ev_per_angstrom": 0.005, "relaxed_positions_of_atoms_that_moved_over_0.15_angstrom": {"O13": [8.17, 5.65, 9.31], "O17": [6.45, 7.58, 3.68], "O20": [8.13, 2.72, 9.47], "O26": [7.27, 2.65, 0.76], "O35": [9.42, 6.75, 3.37], "O44": [7.08, 5.46, 11.91], "Y69": [6.05, 5.2, 9.78], "Y75": [4.98, 0.43, 1.96], "Y83": [-0.66, 5.23, 2.25], "Y85": [8.77, 4.47, -0.34]}}, {"charge": "−1", "unpaired_electrons": 0, "carriers": "on or beside the defect", "lowest_of_the_charges_tried_at_fermi_levels": "above 4.76 eV", "formation_energy_in_r2scan_ev": 5.78, "correction_included_in_hse06_ev": -0.01, "bonds_of_the_added_Hf": "O at 2.08, O at 2.12, O at 2.12, O at 2.14, O at 2.27, O at 2.51 Å", "other_minima": [{"uncorrected_energy_over_this_in_hse06_ev": 0.05, "unpaired_electrons": 2, "carriers": "some away from the defect"}], "unpaired_electrons_tried_in_either_method": [0, 2], "starts": {"HSE06": 2, "r²SCAN": 14}, "largest_force_ev_per_angstrom": 0.014, "relaxed_positions_of_atoms_that_moved_over_0.15_angstrom": {"O6": [5.89, 9.02, 7.01], "O13": [8.2, 5.66, 9.33], "O16": [1.26, 7.06, 1.51], "O17": [6.43, 7.62, 3.73], "O20": [8.11, 2.72, 9.57], "O35": [9.37, 6.75, 3.38], "O42": [10.33, 3.42, 0.98], "O44": [7.05, 5.39, 11.89], "O51": [6.35, 5.11, 3.2], "O52": [9.7, 3.77, 4.04], "Y64": [9.81, 3.35, 8.1], "Y67": [7.47, 3.89, 4.71], "Y69": [6.07, 5.2, 9.8], "Y83": [-0.84, 5.06, 2.32], "Y85": [8.85, 4.54, -0.33], "Y97": [7.74, 6.59, 7.36], "Y101": [10.44, 5.4, 5.59], "Hf105": [7.67, 6.45, 2.22]}}]}